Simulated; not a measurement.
{"formula": "MgZnS2", "space_group": "Cm", "property": "electronic permittivity and Born charges", "method": {"name": "HSE06 perturbation theory, with the ions held, on the structure from r²SCAN", "program": "dft", "known_error": "In our tests of HSE06 on 19 crystals without moments, the electronic permittivity was typically 2% from the measured one, and at worst 35% too low."}, "notes": ["The indices and the reflectance, at normal incidence, hold well below the gap and above the vibrations, and the polarisability is by Clausius and Mossotti's relation. A single permittivity is a mean over directions, and the single index and the reflectance follow from the mean electronic permittivity. The principal indices are listed lowest first, and the birefringence is their spread.", "Tensors have x along a and y in the plane of a and b, and a Born tensor is that of the atom at its site's listed position, with a row for each direction of the field. An element's sites are numbered in the structure's order.", "The structure's stability wasn't tested in HSE06.", "The remaining notes are on the crystal's structure and ground state.", "The gap in r²SCAN is typically 20 to 30% too narrow, by our tests."], "caution": "Some of these results are doubtful; see the notes after them.", "structure": {"cell": {"a": 12.955, "b": 3.899, "c": 6.781, "beta": 99.9}, "sites": [["Mg", "2a", 0, 0, 0], ["Mg", "2a", 0.2462, 0, 0.7398], ["Zn", "2a", 0.4947, 0, 0.4924], ["Zn", "2a", 0.7485, 0, 0.249], ["S", "2a", 0.1913, 0, 0.0678], ["S", "2a", 0.4372, 0, 0.8008], ["S", "2a", 0.6784, 0, 0.5451], ["S", "2a", 0.9322, 0, 0.3161]], "relaxed_in": "r²SCAN", "starting_structure": "a calculated one from the Alexandria database"}, "values": {"electronic_permittivity": 4.36, "refractive_index": 2.09, "principal_refractive_indices": [2.078, 2.09, 2.099], "birefringence": 0.021, "reflectance_below_the_gap": 0.124, "electronic_polarisability_Å3_per_formula_unit": 10.6, "electronic_permittivity_tensor": [[4.37, 0, -0.01], [0, 4.41, 0], [-0.01, 0, 4.32]], "born_charges_e": [{"site": "Mg1", "mean": 1.94, "tensor": [[1.92, 0, -0.07], [0, 1.83, 0], [0.12, 0, 2.07]]}, {"site": "Mg2", "mean": 1.94, "tensor": [[1.91, 0, 0.15], [0, 1.84, 0], [-0.05, 0, 2.07]]}, {"site": "Zn1", "mean": 1.98, "tensor": [[2.0, 0, 0.07], [0, 2.1, 0], [-0.11, 0, 1.84]]}, {"site": "Zn2", "mean": 1.98, "tensor": [[2.01, 0, -0.16], [0, 2.09, 0], [0.03, 0, 1.82]]}, {"site": "S1", "mean": -1.99, "tensor": [[-1.81, 0, -0.01], [0, -2.18, 0], [-0.08, 0, -1.97]]}, {"site": "S2", "mean": -1.95, "tensor": [[-1.92, 0, 0.04], [0, -1.81, 0], [0.06, 0, -2.11]]}, {"site": "S3", "mean": -1.93, "tensor": [[-2.12, 0, 0.02], [0, -1.76, 0], [0.09, 0, -1.93]]}, {"site": "S4", "mean": -1.97, "tensor": [[-1.98, 0, -0.04], [0, -2.11, 0], [-0.06, 0, -1.8]]}]}, "ground_state": {"method": "r²SCAN", "program": "dft", "energy_above_hull_meV_per_atom": 28, "magnetic_order": "none"}, "notes_on_the_results": {"notes": ["Those differ slightly, which adds to the error of any difference between the runs, and can by itself fail a check.", "The field's k-mesh was a little too coarse. So HSE06's response is corrected by two thirds of the change that r²SCAN shows from that mesh to a converged one, since HSE06's electronic permittivity changed by about that share in our tests. Uncorrected, the mean electronic permittivity is 4.24."]}, "run_times": {"this_property": ["HSE06 single point (8 atoms, 16 k-points): 7 s on 16 vCPUs (AMD EPYC).", "HSE06 DFPT permittivity and Born charges with their ground state (8 atoms, 16 k-points): 5.1 min on 16 vCPUs (Intel Xeon).", "r²SCAN DFPT permittivity and Born charges with their ground state (8 atoms, 16 k-points): 84 s on 4 vCPUs (Intel Xeon).", "r²SCAN DFPT permittivity and Born charges with their ground state (8 atoms, 60 k-points, further k-points of its own for the field's response): 20 s on 16 vCPUs (AMD EPYC).", "Together these used 94 vCPU-minutes."]}}